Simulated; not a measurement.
{"formula": "Zr2Cu2Au", "space_group": "P4/mbm", "property": "optical response and colour of a metal", "method": {"name": "r²SCAN", "program": "dft", "known_error": "In our tests on 21 metals, its reflectance near 633 nm missed the measured one by 4 percentage points in the median, but by 19 to 28 in copper, TiN and AuAl₂, and in an earlier test by 38 in VN."}, "notes": ["The spectrum is that of independent particles, without local fields or spin–orbit coupling. The free electrons' damping isn't calculated, but taken as 0.1 eV. The transitions between bands are smeared by 0.1 eV, and their lifetimes, which would smooth peaks and dips, are left out.", "A reflectance is a flat surface's at normal incidence, and the colour is that of its mirror reflection in daylight. They and ε are means over polarisations. The film is free-standing and has that mean ε, and the sunlight is AM1.5G. The sphere is far smaller than the wavelength, and a value for a range is a mean over photon energy.", "r²SCAN puts the filled d bands of Cu and Au too high, so any transitions from them begin too low, in a true metal by some tenths of an eV.", "The lowest plasmon is taken as the first energy at which ε₁ rises through zero with an ε₂ under 2, or under 5 if that zero is sharp. The strongest peak of energy loss can lie far higher. Over 8 eV ε₁ often grazes zero, so the plasmon can be many eV wide, and another zero could have counted. Its energy hasn't been tested against measurement."], "values": {"unscreened_plasma_energy_of_free_electrons_eV": 3.61, "least_unscreened_plasma_energy_over_polarisations_eV": 2.6, "polarisation_of_plasmon_and_onset": "along c", "lowest_plasmon_eV": 14.78, "interband_onset_eV": null, "reflectance_percent": {"450 nm": 47, "550 nm": 45, "633 nm": 51, "650 nm": 50}, "permittivity_at_633_nm": {"ε1": 3.2, "ε2": 20}, "interband_ε2": {"0.5 eV": 50, "0.75 eV": 29, "1 eV": 19, "1.25 eV": 19, "1.5 eV": 20, "2 eV": 19, "3 eV": 14, "5 eV": 8.9}, "colour_CIELAB": {"L*": 74, "a*": 5, "b*": 0, "C*": 5}, "sunlight_absorbed_by_an_opaque_piece_percent": 47, "daylight_through_a_10_nm_film_percent": 29, "width_of_hyperbolic_range_eV": 0.0, "absorption_of_a_small_sphere_in_water_um2_per_um3": {"400 to 700 nm": 14, "700 to 1350 nm": 6.6}, "mean_interband_ε2_from_800_to_2500_nm": 25}, "structure": {"cell": {"a": 6.902, "c": 3.585}, "sites": [["Zr", "4g", 0.172, 0.672, 0], ["Cu", "4h", 0.3748, 0.8748, 0.5], ["Au", "2b", 0, 0, 0.5]], "relaxed_in": "r²SCAN", "starting_structure": "a calculated one from the Alexandria database"}, "ground_state": {"method": "r²SCAN", "program": "dft", "energy_above_hull_meV_per_atom": 22, "magnetic_order": "none"}, "notes_on_the_results": {"notes": ["The free electrons' plasma energy is 3.61 eV (2.6 across c and 5.0 along c). The plasmon is given for light polarised along c, where the crystal conducts best. That polarisation's ε₁ first rises through zero at 1.69 eV, but with an ε₂ of 12 that is too damped to count as a plasmon. The lowest zero that is sharp, or has little loss, is the plasmon at 14.78 eV.", "For light polarised along c, the ε₂ of the transitions between bands is already over 1 at 0.3 eV, the lowest energy that is looked at, so no onset is given. A clear window, in which it stays under 1 just above the plasmon, is looked for only where the plasmon lies under 5 eV.", "At 633 nm, depending on the polarisation, it reflects 53% across c and 47% along c, a contrast of 6 points.", "The absorption of a small sphere of it in water has no strong, clear peak between 0.5 and 5 eV, but rises to 53 μm² per μm³ by 5 eV. The sphere's plasmon needs ε₁ near −3.5 and a small ε₂.", "From 5.14 eV to 6.22 eV, ε₁ is negative for one polarisation and positive for another, and that is the widest of several such stretches. But to count as hyperbolic it has to be larger in size than ε₂ in both, and no such range is 0.05 eV wide. Within that stretch it comes nearest at 5.40 eV, where ε is 0.84 + 8.0i across c and −0.98 + 8.0i along c."]}, "run_times": {"this_property": ["r²SCAN single point with independent-particle optics (10 atoms, 350 k-points, 175-point k-mesh for the optics, 155 bands, k·p interpolation between the k-points): 75 s on 4 vCPUs (AMD EPYC)."]}}